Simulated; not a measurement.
{"formula": "NaNpO3", "space_group": "Cc", "property": "effective masses", "method": {"name": "r²SCAN without spin–orbit coupling or phonons, as the bare bands' conductivity masses, averaged over each edge's carriers at 300 K", "program": "The DFT code and BoltzTraP2 26.3.1"}, "notes": ["A carrier's mass is the harmonic mean over directions.", "The distance to the next band is the least at one k-point, among the states within 0.1 eV of the edge.", "A density-of-states mass is that of one band with both spins which would hold as many carriers.", "The moments are held in their order, which a real crystal may have lost at 300 K. Another order, even of nearly the same energy, can halve or double a heavy mass.", "In reality an actinide's 5f bands are much changed by spin–orbit coupling and by correlation, which are left out, so the figures for any edge that is made of them are only a rough guide.", "Coordinates of k are in the reciprocal axes of the conventional cell.", "The remaining notes are on the crystal's structure and ground state.", "A partly filled 5f shell has several states in r²SCAN, and a calculation can end in one that is up to 0.1 eV per atom above the lowest, with another gap and another ranking of the magnetic orders. An order of the 5f electrons can distort a crystal far more here than it really does: in our tests it strained a cubic one by 3.5%.", "The ground state's moments on neptunium are the spins alone, without the orbital moments that spin–orbit coupling brings. The real moments on neptunium, and their order, may be quite different, or they may vanish.", "r²SCAN puts the filled 5f levels of neptunium too high and the empty ones too low, so the real gap may be much wider than r²SCAN's, as it was by 1.5 to 2 eV in our tests of three dioxides.", "With spin–orbit coupling a gap in r²SCAN is usually too narrow, so it needn't be nearer the real one than the gap without.", "r²SCAN can choose the wrong magnetic order, or give one to a crystal that really has none."], "caution": "Some of these results are doubtful; see the notes after them.", "structure": {"cell": {"a": 10.139, "b": 5.716, "c": 6.022, "beta": 124.98}, "sites": [["Na", "4a", 0, 0.2499, 0], ["Np", "4a", 0.2288, 0.25, 0.681], ["O", "4a", 0.1744, 0.0283, 0.9369], ["O", "4a", 0.273, 0.4598, 0.4034], ["O", "4a", 0.4792, 0.1545, 0.9156]], "relaxed_in": "r²SCAN", "starting_structure": "a calculated one, made by putting other elements into a structure from the Materials Project or the Crystallography Open Database and relaxing it with the learned potential PET-OMat"}, "values": {"electron_mass_mₑ": 3.8, "electron_masses_by_direction_mₑ": {"at 2° from the normal to the bc plane": 2.4, "at 2° from c": 5.3, "along b": 5.7}, "electron_density_of_states_mass_mₑ": 7.3, "effective_density_of_conduction_states_at_300_K_per_cm3": 4.9e+20, "conduction_bottom_at": "zone-boundary point k = (0.5, 0.5, −0.5)", "distance_to_the_next_conduction_band_of_its_spin_eV": 0.0, "distance_to_the_conduction_bottom_of_the_other_spin_eV": 0.4, "hole_mass_mₑ": 6.7, "hole_masses_by_direction_mₑ": {"at 21° from [101]": 3.3, "at 12° from [10−1]": 13, "along b": 16}, "hole_density_of_states_mass_mₑ": 6.6, "effective_density_of_valence_states_at_300_K_per_cm3": 4.2e+20, "valence_top_at": "zone-boundary point k = (1, 0, 0)", "distance_to_the_next_valence_band_of_its_spin_eV": 0.14, "distance_to_the_valence_top_of_the_other_spin_eV": 1.71}, "ground_state": {"method": "r²SCAN", "program": "dft", "energy_above_hull_meV_per_atom": 51, "magnetic_order": "ferromagnetic", "kind_of_order_is_decided_in_this_method": false}, "notes_on_the_results": {"notes": ["HSE06 puts the conduction bottom at Γ, so the electrons' masses may differ from these.", "The gap of these bands, 0.94 eV, is well under HSE06's, 2.87, so their edges may be other states than the real ones, or have other shapes.", "The remaining notes are on the crystal's structure and ground state.", "The crystal's relaxation began in space group R3c with 10 atoms in the primitive cell, and didn't keep that symmetry.", "Another structure of this formula, one built by analogy with a form of NaUO₃, in space group Pnma, lies 7 meV per atom below the crystal.", "The magnetic order is undecided, since an order that lay near or below parallel spins in rougher runs has no final run on this structure."], "on_the_method": {"known_error": "We have no test on magnets or on bands as narrow as its electrons' and holes', whose masses depend strongly on the functional, and whose real carriers often hop as small polarons."}}, "run_times": {"this_property": ["r²SCAN single point with band energies, 5 runs (10 atoms, 288 k-points, spin-polarised): from 99 s (bands at 100 k-points) to 2.8 min (bands at 320 k-points) on 16 vCPUs (Intel Xeon), summing to 11 min.", "BoltzTraP2, band interpolation and Boltzmann transport (10 atoms, 8 bands, 543 irreducible k-points): 9 s on 4 vCPUs (AMD EPYC).", "Together these used 3.0 vCPU-hours."]}}